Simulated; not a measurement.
{"formula": "Ti8CN4", "space_group": "P-4m2", "property": "Bader charges", "method": {"name": "r²SCAN, with Bader's analysis of the density", "program": "our DFT code", "known_error": "In our tests on over 100 crystals, our DFT code's and VASP's mean charges of an element differed by 0.01 e in the median, and by about 0.3 e at most, in perchlorates, where our DFT code's match a calculation with all the electrons."}, "notes": ["Sites are numbered by element in the order of the structure's list, and are given only where an element's atoms differ by 0.05 e or more.", "A Bader charge is not an oxidation state: in a salt it's usually smaller, and in an alloy it also counts how the atoms share the space.", "Our own script averages the atoms' charges, and gives any maximum of the density on a bond between two like atoms of a non-metal or metalloid to those atoms.", "Electrons between the atoms, as in an electride, count as an atom's unless the density has a maximum there."], "caution": "The crystal's structure or ground state is in some doubt; see the notes after the results.", "values": {"mean_charges_e": {"Ti": 1.23, "C": -2.06, "N": -1.95}, "charges_of_unlike_sites_e": {"Ti1": 1.3, "Ti2": 0.95, "Ti3": 1.62, "Ti4": 1.06, "N1": -1.86, "N2": -2.01, "N3": -1.97}, "mean_basin_volumes_Å3": {"Ti": 11.5, "C": 13.4, "N": 11.6}}, "structure": {"cell": {"a": 4.198, "c": 8.62}, "sites": [["Ti", "2e", 0, 0, 0.2569], ["Ti", "2f", 0.5, 0.5, 0.24], ["Ti", "2g", 0, 0.5, 0.0172], ["Ti", "2g", 0, 0.5, 0.4849], ["C", "1a", 0, 0, 0], ["N", "1b", 0.5, 0.5, 0], ["N", "1d", 0, 0, 0.5], ["N", "2g", 0, 0.5, 0.2493]], "relaxed_in": "r²SCAN", "starting_structure": "a calculated one, made by putting other elements into a structure from the Materials Project or the Crystallography Open Database and relaxing it with the learned potential PET-OMat"}, "ground_state": {"method": "r²SCAN", "program": "our DFT code", "energy_above_hull_meV_per_atom": 55, "magnetic_order": "none"}, "notes_on_the_results": {"notes": ["The remaining notes are on the crystal's structure and ground state.", "Another structure of this formula, one from Alexandria in space group R-3m, lies 24 meV per atom below the crystal."]}, "run_times": {"this_property": ["Our DFT code, r²SCAN single point with Bader charges (13 atoms, 576 k-points): 35 s on 4 vCPUs (AMD EPYC)."]}}